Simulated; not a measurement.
{"formula": "ZrBr3", "space_group": "P6_3/mcm", "property": "band gap", "method": {"name": "HSE06, without phonons or spin–orbit coupling", "program": "our DFT code", "known_error": "We have no test on such magnets, and in our tests on 44 magnetic insulators of 3d metals HSE06 missed the measured gap by 0.7 eV on average."}, "notes": ["Whether the gap is direct is judged in the zone of the magnetic cell, which is twice as large as the crystal's primitive cell and folds its bands.", "The remaining notes are on the crystal's structure and ground state.", "r²SCAN+rVV10 can choose the wrong magnetic order, or give one to a crystal that really has none."], "values": {"band_gap_eV": 0.87, "gap_type": "indirect", "least_direct_gap_eV": 1.03, "sizes_of_the_largest_moments_within_atomic_spheres_μB": {"Zr": 0.24}}, "structure": {"cell": {"a": 6.748, "c": 6.211}, "sites": [["Zr", "2b", 0, 0, 0], ["Br", "6g", 0.3267, 0, 0.25]], "relaxed_in": "r²SCAN+rVV10", "starting_structure": "a calculated one from the Materials Project"}, "ground_state": {"method": "r²SCAN+rVV10", "program": "our DFT code", "energy_above_hull_meV_per_atom": 0, "band_gap_eV": 0.15, "magnetic_order": "antiferromagnetic"}, "repeats": [{"of": "relaxation and ground state", "report": ["VASP relaxed ZrBr₃ again in r²SCAN+rVV10, from our DFT code's structure and magnetic order, with VASP's own PAW files and energies of the elements. Our DFT code's values are in brackets.", "It has space group P6_3/mcm, with a = 6.763 Å (6.748 Å), c = 6.214 Å (6.211 Å), and no atom shifted by more than 0.005 Å within the cell.", "Formation energy: −1.587 eV per atom (−1.584).", "Volume: 30.77 Å³ per atom (30.62).", "Gap in HSE06: 0.88 eV (0.87).", "Gap in r²SCAN+rVV10: 0.15 eV (0.15).", "Largest site moment: 0.17 μB (0.17).", "For the gap, VASP ran HSE06 on a coarse k-mesh. Its gap is corrected by the change in our DFT code's from that mesh to the ground state's, which is −0.06 eV.", "VASP's own search ended in a state without moments. Started from the ground state's state, it keeps moments of up to 0.17 μB. On the ground state's k-mesh the state with moments is the lower, by 3.0 meV per atom. VASP's values are for the state with moments. VASP keeps the moments only when it's started from the ground state's state, which is then the lower. VASP didn't rank that order against other magnetic orders."], "run_times": {"this_calculation": ["The learned potential PET-OMat, finite-difference Hessian to precondition DFT's relaxation, 6 runs: from 9 s (8 atoms) to 11 s (16 atoms) on 4 vCPUs (Intel Xeon), summing to 59 s.", "Our DFT code, HSE06 single point with band energies (16 atoms, 4 k-points, bands at 3 k-points, spin-polarised): 20 s on 16 vCPUs (AMD EPYC)."]}}, {"of": "a hybrid functional", "report": ["VASP repeated HSE06 on the ground state's structure, at the same band edges, and found a gap of 0.87 eV. It ran on a coarse k-mesh. Its gap is corrected by the change in our DFT code's from that mesh to a finer one, which is −0.06 eV and is included in that figure.", "Moments in HSE06: Zr 0.28 (0.17 before) μB, with a net moment of 0.00 μB per formula unit."], "run_times": {"this_calculation": ["Our DFT code, HSE06 single point with band energies (16 atoms, 4 k-points, bands at 3 k-points, spin-polarised): 20 s on 16 vCPUs (AMD EPYC)."]}}], "run_times": {"this_property": ["Our DFT code, HSE06 single point with band energies, 8 runs (16 atoms, 18 k-points, spin-polarised): from 36 s (bands at 7 k-points) to 65 s (bands at 12 k-points) on 16 vCPUs (AMD EPYC), summing to 7.1 min."]}}